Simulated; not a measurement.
{"step": "Sc(Me-amd)Cp2* → Sc(CH3NC(CH3)NCH2)Cp2* + H*", "abbreviations": {"Me-amd": "N,N'-dimethylacetamidinate, C4H9N2", "Cp": "cyclopentadienyl, C5H5"}, "face": "Al₃Sc(111)", "about": "Part of a network of reactions for the thermal atomic layer deposition of Al3Sc on itself. The slab was cut from the crystal at rev-vdW-DF2's lattice (a = 4.094 Å), and is 7.3 Å thick, with its lowest 50% of atoms held and Al and Sc outermost. In rev-vdW-DF2 it had the lowest surface energy of 9 endings of 5 low-index faces that aren't polar, each in its smallest cell, at chemical potentials midway between those of the film's equilibria with its two neighbouring solids. In rev-vdW-DF2's tests of this slab with Cl, CO and an adatom, a finer k-mesh than the energies' moved an energy of adsorption by up to 0.03 eV (2.3%), a wider cell (where the site was the same) by 0.04 eV (2.8%), and more held layers by 0.11 eV (7.6%), where the percentages are of those energies' mean size.", "method": "Plane-wave PAW DFT in our DFT code. rev-vdW-DF2 made the structures and vibrations, from starts that learned potentials proposed, and r²SCAN+rVV10, optB88-vdW and RPBE are single points on those structures. optB88-vdW is close kin to rev-vdW-DF2, so their agreement shows little, and RPBE has no dispersion, so it binds large fragments too weakly. A star marks what is adsorbed. Each fragment is alone in its cell on a clean face, where a film that grows is crowded and rough. Energies are electronic, with no zero-point energy unless they say so. The slab is Al84Sc28, with its lowest 56 atoms held, in a cell of 2.03 nm² by 27.5 Å, with a dipole correction. Its k-mesh is 2×2 shifted for structures and 2×2 shifted for energies, which are extrapolated from a Gaussian smearing of 0.2 eV. Each energy had a search for lower electronic states. rev-vdW-DF2's also tested for a magnet, and the other methods have spin only where it found one. Wavenumbers are with the slab held still, so by the reduced mass the stretch of a bond to one of its atoms is too low, by up to about half where that atom is much the lighter. Reactants and products are each at their lowest found, and apart, from runs that aren't among those timed here. For a metal complex that any cycle doses, a whole silane, H2, O2, O3 and N2O, that is only among the forms in which it lands from the gas. Free molecules and solids were relaxed in rev-vdW-DF2 too, in cells and meshes of their own, and each method has one cutoff for them and the slab. Atoms count as bonded within 1.22 times the sum of their covalent radii plus 0.1 Å, and hollows of different stacking aren't told apart.", "search": "The learned potential PET-MAD began 18 scans and 40 guesses with the bonds half made, and refined the lowest, which it also tried at 24 other places. Another learned potential climbed from 32 copies of the lowest tops. DFT tried 4 of the lowest paths, and a lower one may exist. Moves between sites and conformers are taken to be faster than the step. One calculator jumped between all these structures, which is the likely cause of any warning on its trajectory's energy.", "known_errors": ["Against 15 barriers of small molecules on Ru, Rh, Ir and NiAl, derived from measurements (three are those of functionals that match molecular beams, one of them RPBE), the mean absolute error was 0.41 eV (46% of the mean size) in rev-vdW-DF2, 0.50 (55%) in r²SCAN+rVV10, 0.35 (39%) in optB88-vdW and 0.16 (18%) in RPBE. On average rev-vdW-DF2 put the 7 from the gas 0.56 eV (77%) too low, the 5 splittings on the surface 0.29 eV (31%) too low and the 3 recombinations 0.28 eV (22%) too high. In rev-vdW-DF2, 29 differences between them of over 0.2 eV (0.87 on average) were 58% off, and 86% had the right sign. So rev-vdW-DF2 missed our pass mark (0.2 eV and 25%, with differences under 50% off and 85% right in sign). RPBE met it. Trends between faces are barely tested. No measured case had a halogen, a precursor or a large ligand, or was on Mo or a silicide.", "In all 26 whole reactions that were checked against tabulated enthalpies (of metal halides, carbonyls and RuO₄), all four methods put the way from the gaseous precursor to the film too far uphill, by a mean 1.6 to 1.9 eV a molecule (47% to 57% of the mean size). Their spread doesn't show this error, and how it's shared among the steps is unknown.", "A random 162 steps were searched again on PET-MAD alone, about three times as hard and from another seed. In rev-vdW-DF2 its top was over 0.1 eV lower (about 14% of a typical barrier) in 24, and that much higher in 11. Only 10 of the lower ones were converged saddles that lead to the products, and those were at most 0.5 eV lower.", "As a test of the program alone, VASP made r²SCAN+rVV10 single points on the same structures for 1099 steps of smaller fragments without spin. Its barriers differed from our DFT code's by a mean 0.004 eV (0.6% of their mean size), and by at most 0.03."], "outcome": "The top is a saddle that was converged on DFT's forces, with a negative curvature along its mode. DFT relaxations from its two sides gave the structures before and after it. Those could stop at 0.05 eV/Å, so either may be a shelf and no true minimum.", "top_above_the_reactants_eV": {"rev-vdW-DF2": 1.26, "r²SCAN+rVV10": 1.34, "optB88-vdW": 1.22, "RPBE": 1.27, "range": "0.12 eV, 9% of their mean size (0.12 eV without RPBE)"}, "top_above_the_free_molecule_eV": {"rev-vdW-DF2": 0.01, "r²SCAN+rVV10": 0.04, "optB88-vdW": -0.1, "RPBE": 1.41, "range": "1.51 eV, 387% of their mean size (0.14 eV without RPBE)", "signs": "differ"}, "reaction_energy_eV": {"rev-vdW-DF2": -0.11, "r²SCAN+rVV10": -0.19, "optB88-vdW": -0.18, "RPBE": 0.17, "range": "0.36 eV, 222% of their mean size (0.08 eV without RPBE)", "signs": "differ, but only by RPBE's"}, "rates": {"about": "By transition-state theory, at kT/h over the highest in free energy of the top and the two sides, with no tunnelling, diffusion or count of equivalent paths. Where two fragments meet, a constant is per site, and is to be multiplied by both coverages. The adsorbate's atoms vibrate harmonically on a rigid slab, with imaginary modes and those under 50 cm⁻¹ raised to that, which understates the entropy of what is loosely bound.", "°C": [200, 300, 400], "forward": {"rev-vdW-DF2_zero_point_change_to_the_top_eV": -0.22, "rev-vdW-DF2_prefactor_over_the_top_at_300_°C_per_s": "3.1e+12", "log10_rate_constant_per_s": {"rev-vdW-DF2": [1.3, 3.3, 4.8], "r²SCAN+rVV10": [0.5, 2.7, 4.2], "optB88-vdW": [1.8, 3.7, 5.1], "RPBE": [1.2, 3.2, 4.7], "range": [1.3, 1.0, 0.9], "range_without_RPBE": [1.3, 1.0, 0.9]}}, "backward": {"rev-vdW-DF2_zero_point_change_to_the_top_eV": -0.06, "rev-vdW-DF2_prefactor_over_the_top_at_300_°C_per_s": "4.8e+13", "log10_rate_constant_per_s": {"rev-vdW-DF2": [-0.4, 2.2, 3.9], "r²SCAN+rVV10": [-2.0, 0.8, 2.8], "optB88-vdW": [-0.7, 1.9, 3.7], "RPBE": [2.5, 4.5, 6.0], "range": [4.5, 3.7, 3.2], "range_without_RPBE": [1.6, 1.4, 1.1]}}, "from_the_gas": {"about": "Of an ideal gas that is trapped at every collision, and then either leaves or takes this step, on 15 sites a nm².", "collisions_per_site_and_s_at_10_Pa": [5000.0, 4500.0, 4200.0], "log10_chance_per_collision": {"rev-vdW-DF2": [-5.4, -5.5, -5.6], "r²SCAN+rVV10": [-5.8, -5.8, -5.8], "optB88-vdW": [-4.3, -4.6, -4.8], "RPBE": [-20.3, -17.8, -16.0], "range": [16.0, 13.2, 11.2], "range_without_RPBE": [1.5, 1.2, 1.0]}}}, "in_rev-vdW-DF2": {"apart": {"Sc(Me-amd)Cp2*": "C to 1 Sc (×5)", "Sc(CH3NC(CH3)NCH2)Cp2*": "C to 1 Al and 1 Sc; N to 1 Sc", "H*": "H to 2 Al and 1 Sc"}, "along_the_path": {"before": {"eV_against_the_top_on_the_structures_mesh": -1.05, "parting_C2–H5_Å": 1.11, "bonded": "C to 1 Sc"}, "top": {"eV_against_the_top_on_the_structures_mesh": 0.0, "parting_C2–H5_Å": 1.87, "bonded": "H to 1 Al and 1 Sc; C to 1 Sc"}, "after": {"eV_against_the_top_on_the_structures_mesh": -0.39, "parting_C2–H5_Å": 2.53, "bonded": "C to 1 Al; H to 2 Al and 1 Sc; C to 1 Sc; H to 1 Sc"}}, "at_the_top": {"bonds_to_the_slab_Å": {"H5–Al(s)": [1.93], "H5–Sc(s)": [2.11], "C19–Sc(s)": [2.76]}, "own_bonds_Å": {"Sc1–N6": 2.27, "C2–N6": 1.33, "Sc1–C7": 2.69, "N6–C7": 1.38, "C7–C8": 1.49, "Sc1–N12": 2.21, "C7–N12": 1.32, "N12–C13": 1.45, "Sc1–C17": 2.46, "Sc1–C19": 2.44, "C17–C19": 1.43, "Sc1–C21": 2.49, "C19–C21": 1.42, "Sc1–C23": 2.53, "C21–C23": 1.42, "Sc1–C25": 2.53, "C17–C25": 1.41, "C23–C25": 1.42, "Sc1–C27": 2.47, "Sc1–C29": 2.48, "C27–C29": 1.42, "Sc1–C31": 2.49, "C29–C31": 1.42, "Sc1–C33": 2.5, "C31–C33": 1.42, "Sc1–C35": 2.49, "C27–C35": 1.42, "C33–C35": 1.42}, "bader_charge_e": -0.47, "bader_charges_e": {"Sc1": 1.78, "C2": 0.48, "N6": -1.24, "C7": 0.96, "C8": -0.01, "N12": -1.19, "C13": 0.36, "C17": -0.17, "C19": -0.26, "C21": -0.13, "C23": -0.15, "C25": -0.12, "C27": -0.16, "C29": -0.14, "C31": -0.15, "C33": -0.12, "C35": -0.14}, "work_function_eV": {"clean": 4.43, "with_it": 3.51}, "d_band_centre_of_the_bonded_atoms_when_clean_eV": 1.96, "largest_move_of_a_slab_atom_Å": 0.16, "wavenumbers_cm-1": "601i 23 29 33 37 45 48 69 72 85 100 104 129 132 158 182 206 219 231 243 258 273 288 300 337 347 363 395 422 520 552 568 598 606 608 610 701 769 773 775 778 783 795 824 829 833 835 836 871 877 881 943 947 966 972 995 1006 1007 1009 1035 1036 1050 1051 1053 1073 1098 1121 1121 1127 1156 1229 1249 1278 1346 1348 1352 1359 1361 1362 1396 1406 1414 1417 1421 1428 1432 1443 1447 1463 1536 2867 2875 2894 2944 2946 2978 3010 3054 3096 3112 3117 3118 3120 3129 3134 3139 3141 3149", "structure_Å": "Sc1 0.00 0.00 4.78; C2 2.48 1.53 2.94; H3 1.96 2.48 2.86; H4 3.58 1.56 2.87; H5 2.30 1.38 1.09; N6 1.85 0.54 3.58; C7 2.47 -0.64 3.93; C8 3.91 -0.90 3.63; H9 4.20 -1.93 3.86; H10 4.55 -0.21 4.22; H11 4.14 -0.70 2.57; N12 1.67 -1.43 4.60; C13 2.07 -2.75 5.04; H14 1.21 -3.25 5.51; H15 2.41 -3.38 4.20; H16 2.88 -2.71 5.79; C17 -1.95 0.40 3.33; H18 -2.20 1.42 3.08; C19 -1.05 -0.45 2.62; H20 -0.33 -0.10 1.86; C21 -1.00 -1.71 3.27; H22 -0.39 -2.55 2.98; C23 -1.88 -1.65 4.38; H24 -2.09 -2.46 5.08; C25 -2.48 -0.36 4.41; H26 -3.21 -0.01 5.13; C27 -0.76 0.40 7.10; H28 -1.56 -0.22 7.50; C29 -0.93 1.63 6.40; H30 -1.88 2.11 6.18; C31 0.35 2.11 6.06; H32 0.57 3.02 5.50; C33 1.32 1.19 6.54; H34 2.40 1.27 6.42; C35 0.63 0.13 7.19; H36 1.09 -0.74 7.66; Sc(s) 4.01 1.27 -0.14; Al(s) 1.35 0.25 -0.15; Sc(s) -1.39 -0.63 -0.11"}}, "notes": ["Sc(Me-amd)Cp2* is taken as it lands from the gas, with no full bond from its Sc to the slab. A form with one may be much lower, and may be the one in which it lands on another face.", "Whatever has over nine atoms other than H is in a wider cell than the rest. Each energy is taken against its own cell's clean slab.", "In RPBE the reactant lies above the free molecule at this structure, so that method's rates here mean little."], "run_times": ["a search for a fragment's poses with the learned potential PET-MAD (148 atoms): 2,035 s on 16 vCPUs (AMD EPYC).", "a search for a step's saddles with the learned potential PET-MAD (148 atoms): 1,645 s on 16 vCPUs (AMD EPYC).", "rev-vdW-DF2 search for a saddle and its ends in our DFT code, with the learned potential PET-MAD choosing the steps, 2 runs (148 atoms): 1,071 to 3,450 s each on 16 vCPUs (AMD EPYC).", "rev-vdW-DF2 relaxation of a slab in our DFT code (112 atoms): 53 s on 16 vCPUs (AMD EPYC).", "rev-vdW-DF2 single point on a slab in our DFT code, with a search for lower electronic states, 3 runs (112 to 148 atoms): 47 to 405 s each on 16 vCPUs (AMD EPYC).", "r²SCAN+rVV10 single point on a slab in our DFT code, with a search for lower electronic states, 2 runs (112 to 148 atoms): 138 to 153 s each on 16 vCPUs (AMD EPYC).", "optB88-vdW single point on a slab in our DFT code, with a search for lower electronic states, 2 runs (112 to 148 atoms): 37 to 39 s each on 16 vCPUs (AMD EPYC).", "RPBE single point on a slab in our DFT code, with a search for lower electronic states, 2 runs (112 to 148 atoms): 31 to 37 s each on 16 vCPUs (AMD EPYC).", "searches for saddles and their ends with a learned potential, and not DFT (148 atoms): 53 s on one shared H100.", "rev-vdW-DF2 force constants of an adsorbate by finite differences in our DFT code, 6 runs (148 atoms): 770 to 1,106 s each on 16 vCPUs (AMD EPYC)."]}